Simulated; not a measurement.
{"formula": "CaAl12O19", "space_group": "P6_3/mmc", "property": "surface energy and band edges", "of": {"face": "(0 0 0 1)", "terminations": ["CaAlO3, with Al at 1.28 Å beneath it as cut", "Al, with 4 O at 0.91 Å beneath it as cut"]}, "method": {"name": "r²SCAN on a slab", "program": "dft"}, "notes": ["The cut breaks 14.9 Al–O (1.95 to 2.18 Å) and 11.2 Ca–O (2.70 Å) bonds per nm², for the two new faces together.", "The slab's two sides differ, so its energy and stress are their means, and any pair of numbers is in the order of the terminations.", "The slab is bare and stoichiometric. A learned potential (PET-OMat) chose its cut.", "The remaining notes are on the crystal's structure and ground state.", "The gap in r²SCAN is typically 20 to 30% too narrow, by our tests."], "caution": "Some of these results are doubtful; see the notes after them.", "values": {"mean_surface_energy_J_per_m2": null, "ionisation_energy_eV": null, "electron_affinity_eV": null}, "structure": {"cell": {"a": 5.562, "c": 21.819}, "sites": [["Ca", "2c", "1/3", "2/3", 0.25], ["Al", "2a", 0, 0, 0], ["Al", "2b", 0, 0, 0.25], ["Al", "4f", "1/3", "2/3", 0.5283], ["Al", "4f", "1/3", "2/3", 0.6912], ["Al", "12k", 0.1683, 0.3366, 0.1095], ["O", "4e", 0, 0, 0.1501], ["O", "4f", "1/3", "2/3", 0.0546], ["O", "6h", 0.8184, 0.6368, 0.25], ["O", "12k", 0.155, 0.31, 0.5523], ["O", "12k", 0.4966, 0.9932, 0.1494]], "relaxed_in": "r²SCAN", "starting_structure": "a calculated one from the Materials Project", "slab": {"atoms": 256, "thickness_A": 43.6, "surface_cell": {"a": 5.56, "b": 9.63, "gamma": 90.0}}}, "ground_state": {"method": "r²SCAN", "program": "dft", "energy_above_hull_meV_per_atom": 3, "magnetic_order": "none"}, "notes_on_the_results": {"notes": ["As cut, the slab has an electric field inside, from a polar cut or from charge that passes between its sides, and it wasn't relaxed. Another termination of this face needn't have one. Such a field tilts a slab's levels, and makes its energy depend on its thickness. So its figures are unreliable, and none is given as a value."], "on_the_method": {"known_error": "None applies, since it gives no value."}}, "run_times": {"this_property": ["The learned potential PET-OMat, first guess at the structure, which DFT may not use (64 atoms): 12 s on 4 vCPUs (AMD EPYC).", "The learned potential PET-OMat, screening and relaxations of candidate slabs, 10 runs: from 10 s (at most 128 atoms) to 12 min (at most 200 atoms, 4 faces) on 16 vCPUs (AMD EPYC), summing to 56 min.", "r²SCAN single point, 18 runs: from 27 s (192 atoms, 3 k-points, cell with vacuum) to 25 min (320 atoms, 30 k-points, cell with vacuum) on 16 vCPUs, summing to 1.7 h.", "r²SCAN single point, 4 runs (64 atoms): from 26 s (20 k-points) to 32 s (24 k-points) on 4 vCPUs (AMD EPYC), summing to 2.0 min.", "r²SCAN single point, 2 runs (320 atoms, 30 k-points, cell with vacuum): 19 to 20 min each on 32 vCPUs (AMD EPYC).", "r²SCAN relaxation in a fixed cell, 9 runs (cell with vacuum): from 68 s (192 atoms, 3 k-points, 7 steps) to 28 min (320 atoms, 14 k-points, 8 steps) on 16 vCPUs (AMD EPYC), summing to 60 min.", "r²SCAN single point with band energies, 2 runs (320 atoms, bands at 13 k-points, cell with vacuum): 7.3 min (4 k-points) and 11 min (30 k-points) on 16 vCPUs (AMD EPYC).", "r²SCAN single point with band energies (64 atoms, 16 k-points, bands at 1 k-point): 16 s on 4 vCPUs (AMD EPYC).", "r²SCAN single point with band energies (320 atoms, 30 k-points, bands at 12 k-points, cell with vacuum): 24 min on 32 vCPUs (AMD EPYC).", "HSE06 single point (64 atoms, 16 k-points): 20 s on 16 vCPUs (AMD EPYC).", "HSE06 single point, 2 runs (192 atoms, cell with vacuum): 2.0 h (3 k-points) and 2.8 h (4 k-points) on 32 vCPUs (Intel Xeon).", "Together these used 250 vCPU-hours.", "These runs were for 6 cuts of its faces together."]}}